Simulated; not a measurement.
{"formula": "La5FeAu2", "space_group": "Pbam", "property": "Bader charges", "method": {"name": "r²SCAN, with Bader's analysis of the density", "program": "our DFT code", "known_error": "In our tests on over 100 crystals, our DFT code's and VASP's mean charges of an element differed by 0.01 e in the median, and by about 0.3 e at most, in perchlorates, where our DFT code's match a calculation with all the electrons."}, "notes": ["Sites are numbered by element in the order of the structure's list, and are given only where an element's atoms differ by 0.05 e or more.", "A Bader charge is not an oxidation state: in a salt it's usually smaller, and in an alloy it also counts how the atoms share the space.", "Our own script averages the atoms' charges, and gives any maximum of the density on a bond between two like atoms of a non-metal or metalloid to those atoms.", "Electrons between the atoms, as in an electride, count as an atom's unless the density has a maximum there.", "The values leave out spin–orbit coupling.", "The remaining notes are on the crystal's structure and ground state.", "r²SCAN puts the magnetic metals Cr, Fe and Co too low in energy beside many of their compounds, so one that has been made can seem unstable, most of all where that element is among its competing phases.", "r²SCAN can give a metal moments that are too large, or that the real one lacks, and can choose the wrong order."], "caution": "The crystal's structure or ground state is in some doubt; see the notes after the results.", "values": {"mean_charges_e": {"La": 1.04, "Fe": -1.64, "Au": -1.77}, "charges_of_unlike_sites_e": {"La1": 1.08, "La2": 1.0, "La3": 1.05}, "mean_basin_volumes_Å3": {"La": 26.4, "Fe": 26.4, "Au": 35.2}}, "structure": {"cell": {"a": 8.217, "b": 11.556, "c": 4.819}, "sites": [["La", "2a", 0, 0, 0], ["La", "4g", 0.1327, 0.3104, 0], ["La", "4h", 0.1843, 0.5795, 0.5], ["Fe", "2c", 0, 0.5, 0], ["Au", "4h", 0.0791, 0.8387, 0.5]], "relaxed_in": "r²SCAN", "starting_structure": "a calculated one from the Alexandria database"}, "ground_state": {"method": "r²SCAN", "program": "our DFT code", "energy_above_hull_meV_per_atom": 81, "magnetic_order": "antiferromagnetic"}, "notes_on_the_results": {"notes": ["The remaining notes are on the crystal's structure and ground state.", "The crystal's relaxation moved far from the starting structure."]}, "run_times": {"this_property": ["Our DFT code, r²SCAN single point with Bader charges, 2 runs (32 atoms, 128 k-points, spin-polarised): 11 min each on 16 vCPUs (AMD EPYC)."]}}